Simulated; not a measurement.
{"reaction": "As(NMe2)3 + H2O → As(NMe2)2(OH) + HNMe2", "what": "Exchange of NMe2 in tris(dimethylamino)arsine with H2O, in the gas", "ligands": {"NMe2": "dimethylamido", "OH": "hydroxo"}, "about": "Each species is calculated as one uncharged molecule in vacuum, in its lowest form found, whatever its form in a real solid, liquid or vapour. Molecules are chosen to fill series, and some have never been made.", "series": ["Exchange of NMe2 in M(NMe2)3 with H2O, in the gas", "Exchange of X in AsX3 with H2O, in the gas", "Exchange of NMe2 in As(NMe2)3 with a co-reactant, in the gas"], "method": {"program": "The DFT code, in Gaussian basis sets, with all electrons and scalar relativity (X2C).", "structures": "Shapes, conformers and spins were searched with the learned potential OrbMol-v2. The lowest few of each spin were then relaxed in PBE0-D3(BJ), which also gave the harmonic vibrations. That used x2c-TZVPPall on C and H, and the energies' basis on other atoms.", "energies": "Single points on those structures, each with a search for lower electronic states, in x2c-TZVPPall (quadruple zeta from K on) with added diffuse functions, and with no counterpoise correction. Open shells are unrestricted, and so is a singlet where that lowers it. Each species has the spin that is lowest in ωB97M-V, which is the main method. ωB97M(2) is a double hybrid.", "CCSD(T)": "On restricted Hartree–Fock orbitals, in x2c-TZVPPall, plus MP2's change on going to x2c-QZVPPall with added diffuse functions. Hf to Hg instead have cc-pwCVTZ-PP and cc-pwCVQZ-PP, with core potentials. The valence is correlated, with any shells just under it, and the rest is frozen. It isn't extrapolated to a complete basis.", "thermal_terms": "An ideal gas at 1 bar, of rigid rotors with PBE0-D3(BJ)'s unscaled harmonic vibrations. The entropy of modes under about 100 cm⁻¹ is damped by Grimme's formula. Only one conformer counts, so entropies and free energies of floppy molecules are rough. All the methods share these terms, and the spin–orbit shift.", "charges_and_bond_orders": "Intrinsic charges and spin populations come from the DFT code's own form of intrinsic atomic orbitals, and bond orders are Wiberg–Mayer indices in similar orbitals.", "spin_orbit_coupling": "Only degenerate radicals' first-order lowering is counted, from their PBE0 orbitals, or for a free atom from the DFT code's built-in PBE atom."}, "check_against_measurements": "This reaction counts as unchecked, as the check had too few cases like it. On 30 measured exchange enthalpies (nearly all the mean, per ligand, of replacing all of a centre's halides, methyls or hydrides with HF or water), ωB97M-V is off by a mean of 5 kJ/mol (11%), and passes the marks that were set beforehand.", "check_of_the_search": "Of 139 random reactions that were searched again, with 2.5 times the effort and other random starts, 0 of 263 species and 2 of 32 saddles came out over 4 kJ/mol lower. The largest fall in a barrier was 41 kJ/mol (13%). The reaction enthalpies moved by a mean of 0.1 kJ/mol (0.04%). That leaves out 1 whose repeat hadn't ended.", "products_less_reactants": {"enthalpy_at_298_K_kJ_per_mol": {"ωB97M-V": -18.7, "PBE0-D3(BJ)": -15.2, "r²SCAN-D4": -21.4, "ωB97M(2)": -17.0, "CCSD(T)": -12.7}, "agreement": "The 5 values agree on its sign. They span 9 kJ/mol, or 47% of ωB97M-V's.", "its_parts_kJ_per_mol": {"ωB97M-V electronic energy": -21.7, "spin–orbit shift": 0.0, "PBE0-D3(BJ) zero-point energy": 7.1, "heating to 298 K": -4.1}, "PBE0-D3(BJ)_entropy_at_298_K_J_per_mol_K": 31, "ωB97M-V_Gibbs_energy_at_1_bar_kJ_per_mol": {"298 K": -28, "500 K": -35, "700 K": -42}, "D3(BJ)_dispersion's_part_of_PBE0's_value_kJ_per_mol": 13.1}, "barrier": {"path": "One step, in the reactant's spin, in which one molecule of the co-reactant binds to the centre, and passes a hydrogen to the leaving ligand's donor atom. No other mechanism was searched, and one may be faster. Any complex of the two reactants isn't calculated here. Where a Lewis acid meets a base such as NH3 or H2O, the barrier from their complex can be higher by 100 kJ/mol or more.", "search": "It's the lowest found in 32 tries with the learned potential OrbMol-v2, refined in PBE0-D3(BJ). Only the potential's own saddle, which lies close by, was followed downhill to both sides.", "check_against_measurements": "This kind of step is unchecked, as the check had no such case. A check on 9 measured activation energies (of β-hydride elimination from alkyls of B, Al and Ga, and of the decay of SiH4, Si2H6 and GeH4) missed its marks, as only 5 gave a saddle in PBE0. With ωB97M-V added for such saddles, 9 of the same cases give one, and ωB97M-V is off by a mean of 10 kJ/mol (6.3%), and most on Si2H6, whose saddle lies under its products. Its changes between like molecules are 83% off, and too few are clear for a verdict.", "from_the_separate_reactants_to_the_saddle_without_tunnelling": {"enthalpy_at_298_K_kJ_per_mol": {"ωB97M-V": 72.1, "PBE0-D3(BJ)": 66.5, "r²SCAN-D4": 56.1, "ωB97M(2)": 72.9, "CCSD(T)": 76.0}, "agreement": "The 5 values agree on its sign. They span 20 kJ/mol, or 28% of ωB97M-V's.", "its_parts_kJ_per_mol": {"ωB97M-V electronic energy": 71.5, "spin–orbit shift": 0.0, "PBE0-D3(BJ) zero-point energy": 6.4, "heating to 298 K": -5.8}, "PBE0-D3(BJ)_entropy_at_298_K_J_per_mol_K": -157, "ωB97M-V_Gibbs_energy_at_1_bar_kJ_per_mol": {"298 K": 119, "500 K": 151, "700 K": 182}, "D3(BJ)_dispersion's_part_of_PBE0's_value_kJ_per_mol": -12.1}, "saddle_in_PBE0-D3(BJ)": {"imaginary_wavenumber_cm⁻¹": 206, "breaking": [{"bond": "O–H", "length_Å": 1.479, "order": 0.23}, {"bond": "As–N", "length_Å": 2.057, "order": 0.58}], "forming": [{"bond": "N–H", "length_Å": 1.093, "order": 0.63}, {"bond": "As–O", "length_Å": 2.325, "order": 0.27}], "moving_hydrogen's_intrinsic_charge_e": 0.33, "centre's_intrinsic_charge_e": 0.96, "atoms_Å": "As 0.000 0.000 0.000; C -2.598 -0.315 1.203; N -1.628 0.608 0.650; C -1.494 1.775 1.500; H -2.721 -1.194 0.579; H -3.557 0.209 1.281; H -2.322 -0.678 2.201; H -1.247 1.513 2.540; H -2.442 2.323 1.517; H -0.723 2.444 1.122; C -2.000 -0.521 -2.243; N -0.781 -1.006 -1.615; C 0.286 -1.252 -2.572; H -1.777 0.332 -2.884; H -2.709 -0.208 -1.481; H -2.444 -1.312 -2.853; H -0.054 -1.928 -3.360; H 0.610 -0.311 -3.022; H 1.133 -1.708 -2.059; C 1.707 1.938 -1.148; N 0.331 1.592 -0.932; C -0.605 2.499 -1.532; H 1.976 1.949 -2.215; H 1.946 2.932 -0.744; H 2.358 1.214 -0.650; H -1.624 2.200 -1.287; H -0.503 2.537 -2.628; H -0.459 3.525 -1.165; O -0.667 -2.170 0.501; H -0.889 -1.847 -0.925; H 0.104 -2.662 0.784"}}, "rates": {"method": "Transition-state theory for this one path, with no tunnelling or recrossing, for a free precursor molecule in 100 Pa of the co-reactant. It's capped where the step or its reverse would outrun the collisions of hard spheres 5 Å across. Where the two bind by over about 90 kJ/mol, most of the precursor can be held as their complex, and reacts more slowly than this. It's the forward rate alone, in the high-pressure limit, so a small molecule at a reactor's pressure can be far slower, and a surface far faster. The rates aren't checked against measurements, and an error of 10 kJ/mol changes one 8-fold at 300 °C. The methods share their entropies, whose error can be tenfold too, and isn't in the spread.", "200 °C": {"log10_of_the_rate_per_s": {"ωB97M-V": -6.2, "PBE0-D3(BJ)": -5.5, "r²SCAN-D4": -4.4, "ωB97M(2)": -6.2, "CCSD(T)": -6.6}, "spread_across_methods_in_powers_of_ten": 2.2, "in_ωB97M-V": {"set_by": "the saddle", "ΔH_kJ_per_mol": 72, "log10_of_the_prefactor_of_exp(−ΔH/RT)_per_s": 1.8}}, "300 °C": {"log10_of_the_rate_per_s": {"ωB97M-V": -4.7, "PBE0-D3(BJ)": -4.2, "r²SCAN-D4": -3.2, "ωB97M(2)": -4.8, "CCSD(T)": -5.0}, "spread_across_methods_in_powers_of_ten": 1.8, "in_ωB97M-V": {"set_by": "the saddle", "ΔH_kJ_per_mol": 72, "log10_of_the_prefactor_of_exp(−ΔH/RT)_per_s": 1.9}}, "400 °C": {"log10_of_the_rate_per_s": {"ωB97M-V": -3.6, "PBE0-D3(BJ)": -3.2, "r²SCAN-D4": -2.4, "ωB97M(2)": -3.7, "CCSD(T)": -3.9}, "spread_across_methods_in_powers_of_ten": 1.5, "in_ωB97M-V": {"set_by": "the saddle", "ΔH_kJ_per_mol": 73, "log10_of_the_prefactor_of_exp(−ΔH/RT)_per_s": 2.0}}}, "species": [{"species": "As(NMe2)3", "name": "tris(dimethylamino)arsine", "formula": "C6H18AsN3", "spin": "singlet", "starts_relaxed": {"by the learned potential": 32, "by DFT, until clearly higher": 1}, "in_PBE0-D3(BJ)": {"bonds_to_the_centre": [{"ligand": "NMe2", "count": 1, "distances_Å": {"As–N": 1.865}, "bond_order": 0.84, "relaxed_force_constant_N_per_m": 282, "ligand's_intrinsic_charge_e": -0.3}, {"ligand": "NMe2", "count": 2, "distances_Å": {"As–N": 1.843}, "bond_order": 0.88, "relaxed_force_constant_N_per_m": 266, "ligand's_intrinsic_charge_e": -0.3}], "angles_degrees": {"N–As–N": [95, 109]}, "centre's_charge_e": {"intrinsic": 0.9, "Bader": 1.49}, "dipole_moment_D": 0.53, "highest_filled_level_eV": -5.78, "orbital_gap_eV": 5.54, "zero_point_energy_kJ_per_mol": 648.7, "entropy_at_298_K_J_per_mol_K": 493, "strongest_harmonic_infrared_bands_[cm⁻¹,km/mol]": [[972, 312], [2960, 300], [2967, 131], [2978, 168], [3025, 219]], "atoms_Å": "As 0.000 0.000 0.000; C -2.446 -0.604 1.182; N -1.620 0.512 0.770; C -1.475 1.476 1.841; H -2.518 -1.338 0.381; H -3.454 -0.242 1.410; H -2.067 -1.113 2.083; H -1.063 1.039 2.764; H -2.457 1.893 2.086; H -0.824 2.292 1.529; C -1.854 -0.380 -2.189; N -0.779 -0.917 -1.396; C 0.095 -1.799 -2.125; H -1.495 0.174 -3.069; H -2.463 0.291 -1.584; H -2.498 -1.191 -2.551; H -0.456 -2.679 -2.479; H 0.550 -1.321 -3.006; H 0.902 -2.150 -1.479; C 1.814 1.885 -0.958; N 0.440 1.697 -0.569; C -0.482 2.562 -1.258; H 1.979 1.740 -2.036; H 2.147 2.900 -0.710; H 2.458 1.184 -0.422; H -1.501 2.355 -0.931; H -0.435 2.446 -2.350; H -0.257 3.611 -1.029"}}, {"species": "H2O", "name": "water", "formula": "H2O", "smiles": "O", "spin": "singlet"}, {"species": "As(NMe2)2(OH)", "name": "bis(dimethylamino)(hydroxy)arsine", "formula": "C4H13AsN2O", "spin": "singlet", "starts_relaxed": {"by the learned potential": 32, "by DFT, until clearly higher": 3}, "in_PBE0-D3(BJ)": {"bonds_to_the_centre": [{"ligand": "NMe2", "count": 1, "distances_Å": {"As–N": 1.869}, "bond_order": 0.84, "relaxed_force_constant_N_per_m": 277, "ligand's_intrinsic_charge_e": -0.31}, {"ligand": "NMe2", "count": 1, "distances_Å": {"As–N": 1.827}, "bond_order": 0.93, "relaxed_force_constant_N_per_m": 293, "ligand's_intrinsic_charge_e": -0.28}, {"ligand": "OH", "count": 1, "distances_Å": {"As–O": 1.796}, "bond_order": 0.8, "relaxed_force_constant_N_per_m": 320, "ligand's_intrinsic_charge_e": -0.44}], "angles_degrees": {"N–As–N": [95], "N–As–O": [94, 105]}, "centre's_charge_e": {"intrinsic": 1.03, "Bader": 1.59}, "dipole_moment_D": 1.82, "highest_filled_level_eV": -6.16, "orbital_gap_eV": 5.9, "zero_point_energy_kJ_per_mol": 469.4, "entropy_at_298_K_J_per_mol_K": 442, "strongest_harmonic_infrared_bands_[cm⁻¹,km/mol]": [[645, 94], [955, 138], [977, 116], [2965, 222], [2984, 161]], "atoms_Å": "As 0.000 0.000 0.000; C 1.252 2.116 1.289; N 0.414 1.817 0.143; C -0.725 2.709 0.081; H 2.073 1.402 1.359; H 1.684 3.115 1.174; H 0.700 2.104 2.242; H -1.336 2.696 0.997; H -1.364 2.447 -0.762; H -0.373 3.736 -0.061; C -1.572 -0.987 -2.067; N -0.768 0.137 -1.652; C -0.075 0.786 -2.738; H -2.022 -1.472 -1.198; H -0.994 -1.743 -2.617; H -2.386 -0.651 -2.719; H -0.796 1.202 -3.450; H 0.531 1.607 -2.353; H 0.576 0.094 -3.290; O 1.695 -0.494 -0.326; H 2.128 0.185 -0.855"}}, {"species": "HNMe2", "name": "dimethylamine", "formula": "C2H7N", "smiles": "CNC", "spin": "singlet"}], "run_times": ["search over shapes, conformers and spins, with the learned potential OrbMol-v2, 4 runs (3 to 28 atoms): 13 to 231 s each on 4 vCPUs (AMD EPYC).", "PBE0-D3(BJ) relaxations and vibrations, in the DFT code (28 atoms): 178 s on 16 vCPUs (AMD EPYC).", "single points in four functionals, with PBE0's charges and bond orders, in the DFT code, 2 runs (28 to 31 atoms): 124 to 156 s each on 16 vCPUs (AMD EPYC).", "PBE0-D3(BJ) relaxations and vibrations, in the DFT code, 2 runs (3 to 10 atoms): 7 to 17 s each on 4 vCPUs (AMD EPYC).", "single points in four functionals, with PBE0's charges and bond orders, in the DFT code, 2 runs (3 to 10 atoms): 13 to 28 s each on 4 vCPUs (AMD EPYC).", "PBE0-D3(BJ) relaxations and vibrations, in the DFT code (21 atoms): 291 s on 8 vCPUs (AMD EPYC).", "single points in four functionals, with PBE0's charges and bond orders, in the DFT code (21 atoms): 145 s on 8 vCPUs (AMD EPYC).", "CCSD(T) in a triple-zeta basis, and MP2 in a quadruple-zeta one, in the DFT code, 2 runs (28 to 31 atoms): 34 to 55 s each on one H200.", "CCSD(T) in a triple-zeta basis, and MP2 in a quadruple-zeta one, in the DFT code (3 atoms): 3 s on 4 vCPUs (AMD EPYC).", "CCSD(T) in a triple-zeta basis, and MP2 in a quadruple-zeta one, in the DFT code (21 atoms): 358 s on 32 vCPUs (AMD EPYC).", "CCSD(T) in a triple-zeta basis, and MP2 in a quadruple-zeta one, in the DFT code (10 atoms): 11 s on 8 vCPUs (AMD EPYC).", "search for the saddle point, with the learned potential OrbMol-v2 (31 atoms): 1,678 s on 4 vCPUs (AMD EPYC).", "PBE0-D3(BJ) saddle search and vibrations, in the DFT code (31 atoms): 206 s on 16 vCPUs (AMD EPYC)."]}